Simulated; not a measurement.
{"formula": "ThCN", "space_group": "C2/m", "property": "lattice thermal conductivity", "of": {"temperature_K": 300}, "method": {"name": "the phonons' Boltzmann equation with three-phonon, four-phonon and isotope scattering, and wave-like tunnelling between branches, on forces from r²SCAN", "program": "The DFT code, phono3py 4.13 and FourPhonon 1.3, with our own scripts for the force constants", "known_error": "In our tests near 300 K, some in PBEsol, crystals that were too anharmonic for this method or had imaginary modes came out at 0.3 to 4 times the measured value."}, "notes": ["The crystal is taken as perfectly ordered, and any mixing of its elements on one kind of site, as in a solid solution, would usually lower the conductivity, and greatly if their masses differ widely.", "Wavevectors q are in the reciprocal axes of the conventional cell.", "The vibrations are calculated without spin–orbit coupling, which can shift them with such heavy atoms.", "The remaining notes are on the crystal's structure and ground state.", "The gap in r²SCAN is typically 20 to 30% too narrow, by our tests."], "caution": "Some of these results are doubtful; see the notes after them.", "values": {"conductivity_W_per_m_K": null}, "structure": {"cell": {"a": 7.004, "b": 3.966, "c": 7.352, "beta": 94.67}, "sites": [["Th", "4i", 0.1811, 0, 0.1997], ["C", "4i", 0.4647, 0, 0.5756], ["N", "4i", 0.1543, 0, 0.8774]], "relaxed_in": "r²SCAN", "starting_structure": "a calculated one from the Materials Project"}, "ground_state": {"method": "r²SCAN", "program": "dft", "energy_above_hull_meV_per_atom": 30, "magnetic_order": "none"}, "notes_on_the_results": {"notes": ["The conductivity isn't settled, since the calculation gives its phonons a mean width of 19.6% of their frequencies, counting none as over 100%, which is too wide for the method, whose limit is 8%. That width may be the method's error, since the crystal has stiff bonds, with phonons up to 1892 cm⁻¹, and where such bonds swing, as in a molecular ion, this method can overstate four-phonon scattering. Without four-phonon scattering, whose calculated rates are unsure once they are so high, the mean width would be 0.9%. The fitted force constants give no imaginary phonon.", "The solution itself came to 4.12 W/(m K), as a mean over directions. That and the figures below may be far off, and count as no values. In our tests, crystals that were too anharmonic mostly came out at 0.4 to 0.9 times their measured conductivities, but CuI at 4 times. The force constants were fitted to the forces in 244 randomly displaced supercells, with Born charges found by perturbation theory with r²SCAN.", "By direction, the solution came to 5.33 W/(m K) along a, 5.32 along b and 1.79 along c, and its principal values are 1.64, 5.32 and 5.39. The lowest lies 7° from the normal to a and b.", "The heat capacity is 1.95 MJ/(m³ K). In displacements as large as classical thermal motion's, the cubic forces are 15% of the harmonic ones. The strongest bonds set that figure, which says little of a loosely held atom. Over all the modes, most of which carry little heat, the phonons' widths are on average 19.6% of their frequencies, and would be 0.9% without four-phonon scattering. Four-phonon collisions make 50% of the scattering of those that carry the heat.", "Half of the heat is carried by phonons below 88 cm⁻¹, and nine tenths below 241, in a spectrum that reaches 1892 and whose widest gap runs from 616 to 1891. Half is carried by free paths of over 12 nm, in modes that hold 4.1% of the heat capacity. Half is carried by phonons that are faster than 2.4 km/s, and half by those that live longer than 6.1 ps. These medians follow whichever modes still carry the heat, so more scattering can raise them. Those figures are of the mean over directions. In the worst one, half of the heat is carried by modes that hold 0.46% of the heat capacity, and the carriers' velocities have a median component that way of 1.3 km/s, and their lifetimes a median of 7.6 ps. In the best, those are 2.1%, 2.0 km/s and 6.2 ps.", "By frequency, in steps of 50 cm⁻¹ from zero, the shares of the heat are 27, 32, 26, 4, 0, 0, 1, 2 and 3%, with 4% above 450. By branch, counted from the lowest at each wavevector, the first 6 carry 13, 29, 22, 10, 14 and 1%, and the other 12 together 10%.", "These are the 8 modes with the largest shares of the heat on this mesh of 1,890 wavevectors, each with its number of equivalent wavevectors, its frequency, speed and lifetime, and their joint share: branch 2 at q = (1/9, 0, 0), ×2, 14 cm⁻¹, 2.6 km/s, 250 ps, 3.1%; branch 3 at q = (0, 1/15, 0), ×2, 28 cm⁻¹, 5.0 km/s, 51 ps, 2.5%; branch 2 at q = (0, 1/15, 0), ×2, 14 cm⁻¹, 2.4 km/s, 210 ps, 2.5%; branch 3 at q = (1/9, 0, 0), ×2, 27 cm⁻¹, 5.0 km/s, 45 ps, 2.1%; branch 2 at q = (1/9, 1/15, −1/7), ×4, 26 cm⁻¹, 2.6 km/s, 61 ps, 1.4%; branch 3 at q = (0, 0, 1/7), ×2, 27 cm⁻¹, 4.3 km/s, 26 ps, 1.2%; branch 3 at q = (2/9, 1/15, 0), ×4, 59 cm⁻¹, 4.6 km/s, 19 ps, 1.1%; branch 2 at q = (1/9, 1/15, 0), ×4, 21 cm⁻¹, 2.7 km/s, 42 ps, 1.0%. The modes nearest Γ also stand for the longer waves that the mesh misses, so their shares, and those of the lowest frequencies, depend on the mesh. The four-phonon rates are sampled at random, so the lifetime and share of a mode that is scattered mostly that way can be far off.", "It would be the same with one isotope of each element, and the same by relaxation times, which treat every collision as resisting the flow. Tunnelling between modes gives 8% of it, or 0.34 W/(m K), which is left out of the shares of the heat above. Our own correction for the longest sound waves, which phono3py's mesh samples poorly, gives 6% of the conductivity. In grains of 100 nm, whose walls scatter every phonon, it is 3.28 W/(m K), or 80% as much. That includes 0.34 W/(m K) of tunnelling, which was calculated again with the walls' scattering added to the modes' widths. Of the heat in those grains, tunnelling aside, half is carried below 98 cm⁻¹ and nine tenths below 374, and the lowest three branches carry 58%. With tunnelling, the conductivity within such a grain is 4.15 W/(m K) along a, 4.29 along b and 1.50 along c. Tunnelling isn't calculated again for the mean value with one isotope of each element, but is held at 0.34 W/(m K). No value is given without four-phonon scattering, since it came out over three times as high or unphysical, as can happen where a mode has almost no three-phonon decay on the mesh.", "By the fitted force constants, the lowest optical mode at Γ is 93 cm⁻¹, moving the atoms mostly along b, with 97% of its kinetic energy on Th; and the lowest mode of the waves that double the cell, at q = (0, 0, 1/2), is 26 cm⁻¹, moving the atoms mostly along b, with 90% of its kinetic energy on Th. Under 40 cm⁻¹ the fit can be off by tens of cm⁻¹, and can hide a weak instability. A mode can be low because its atoms are heavy, so these shares needn't show which atom is held most loosely.", "At 300 K its phonons are strongly damped. Heat then also shifts their frequencies, which is left out, and can change the value by a third or more. The widths and the four-phonon share may be too high, and the conductivity too low, since the crystal has stiff bonds, with phonons up to 1892 cm⁻¹, and where such bonds swing, as in a molecular ion, this method can overstate four-phonon scattering.", "A separate calculation of its harmonic spectrum, by frozen waves, found no imaginary mode at its own wavevectors."]}, "run_times": {"this_property": ["Drawing of randomly displaced supercells: 2 s on 4 vCPUs (Intel Xeon).", "r²SCAN single point, 230 runs: from 10 s (18 atoms, 16 k-points) to 37 s (30 atoms, 18 k-points) on 4 vCPUs (AMD EPYC), summing to 80 min.", "r²SCAN single point, 18 runs: from 9 s to 13 s (both of those: 30 atoms, 20 k-points) on 16 vCPUs, summing to 3.4 min.", "r²SCAN DFPT permittivity and Born charges with their ground state (6 atoms, 147 k-points, further k-points of its own for the field's response): 11 s on 16 vCPUs (AMD EPYC).", "phono3py and FourPhonon, phonon Boltzmann transport with three-phonon scattering and randomly sampled four-phonon processes, after a fit of force constants to given forces (6 atoms, 1,890 three-phonon q-points): 3.9 min on 16 vCPUs (AMD EPYC).", "Together these used 7.3 vCPU-hours."]}}